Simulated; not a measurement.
{"formula": "C6H4Cl2N2O", "space_group": "C2/c", "property": "Bader charges", "method": {"name": "r²SCAN+rVV10, with Bader's analysis of the density", "program": "our DFT code", "known_error": "In our tests on over 100 crystals, our DFT code's and VASP's mean charges of an element differed by 0.01 e in the median, and by about 0.3 e at most, in perchlorates, where our DFT code's match a calculation with all the electrons."}, "notes": ["Sites are numbered by element in the order of the structure's list, and are given only where an element's atoms differ by 0.05 e or more.", "A Bader charge is not an oxidation state: in a salt it's usually smaller, and in an alloy it also counts how the atoms share the space.", "Our own script averages the atoms' charges, and gives any maximum of the density on a bond between two like atoms of a non-metal or metalloid to those atoms.", "The remaining notes are on the crystal's structure and ground state.", "In a crystal of molecules, the gap in r²SCAN+rVV10 was typically 35 to 45% narrower than by G₀W₀ in our tests."], "structure": {"cell": {"a": 28.474, "b": 3.636, "c": 15.022, "beta": 118.07}, "sites": [["C", "8f", 0.0725, 0.2269, 0.0444], ["C", "8f", 0.083, 0.3648, 0.1381], ["C", "8f", 0.1132, 0.2236, 0.0189], ["C", "8f", 0.1336, 0.4959, 0.2027], ["C", "8f", 0.1635, 0.3598, 0.0879], ["C", "8f", 0.2468, -0.0189, 0.8774], ["H", "8f", 0.0336, 0.1248, -0.0088], ["H", "8f", 0.1433, 0.3939, 0.7765], ["H", "8f", 0.2006, 0.2344, -0.0007], ["H", "8f", 0.2432, 0.1582, 0.3098], ["O", "8f", 0.2103, -0.0117, 0.8988], ["N", "8f", 0.1724, 0.4931, 0.1771], ["N", "8f", 0.2052, 0.3583, 0.0645], ["Cl", "8f", 0.033, 0.3736, 0.1726], ["Cl", "8f", 0.101, 0.0544, 0.903]], "relaxed_in": "r²SCAN+rVV10", "starting_structure": "a measured one from the Crystallography Open Database"}, "values": {"mean_charges_e": {"C": 0.57, "H": 0.22, "O": -1.23, "N": -1.32, "Cl": -0.21}, "charges_of_unlike_sites_e": {"C1": 0.05, "C2": 0.06, "C3": 0.1, "C4": 0.63, "C5": 1.08, "C6": 1.5, "H1": 0.1, "H2": 0.13, "H3": 0.52, "H4": 0.12, "N1": -1.29, "N2": -1.36}, "mean_basin_volumes_Å3": {"C": 8.3, "H": 4.8, "O": 17.5, "N": 14.2, "Cl": 28.3}}, "ground_state": {"method": "r²SCAN+rVV10", "program": "our DFT code", "energy_above_hull_meV_per_atom": 250, "magnetic_order": "none"}, "notes_on_the_results": {"notes": ["The remaining notes are on the crystal's structure and ground state.", "Its volume ends 7% smaller than in the measured structure from which it began. The calculation leaves out thermal and zero-point expansion."]}, "run_times": {"this_property": ["Our DFT code, r²SCAN+rVV10 single point with Bader charges (60 atoms, 80 k-points): 46 s on 16 vCPUs (Intel Xeon)."]}}